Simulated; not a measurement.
{"formula": "LaSiF7", "space_group": "P2_1/m", "property": "spin–orbit splittings at the band edges", "method": {"name": "r²SCAN with spin–orbit coupling", "program": "dft", "known_error": "In our tests on 11 semiconductors with no atom heavier than tellurium, r²SCAN's split-off energies were typically 5% under the measured ones (in Carrier and Wei, arXiv:cond-mat/0403409), while its gaps are usually too narrow, and its spin splittings have had only one test against measurement (Sakano et al., arXiv:1205.3005)."}, "notes": ["The bands, and so the gap, were made self-consistent with spin–orbit coupling, with no atom moved.", "The crystal has an inversion, which with time reversal keeps every level twofold, so no band's spins are split.", "Coordinates of k are in the reciprocal axes of the conventional cell.", "The remaining notes are on the crystal's structure and ground state.", "The gap of a halide in r²SCAN is typically 25 to 35% too narrow, by our tests."], "values": {"r²SCAN_gap_without_the_coupling_eV": 6.82, "r²SCAN_gap_with_the_coupling_eV": 6.74, "valence_top_at": "near k = (0.42, 0, −0.08)", "conduction_bottom_at": "Γ", "valence_spin_splitting_meV": 0, "valence_spin_splitting_coefficient_α_eV_Å": 0, "conduction_spin_splitting_meV": 0, "conduction_spin_splitting_coefficient_α_eV_Å": 0}, "structure": {"cell": {"a": 6.22, "b": 4.983, "c": 7.948, "beta": 101.75}, "sites": [["La", "2e", 0.1689, 0.25, 0.1838], ["Si", "2e", 0.3025, 0.25, 0.7155], ["F", "2e", 0.2628, 0.25, 0.4991], ["F", "2e", 0.343, 0.25, 0.9341], ["F", "2e", 0.8862, 0.25, 0.9368], ["F", "4f", 0.108, 0.0121, 0.7067], ["F", "4f", 0.498, 0.0136, 0.7255]], "relaxed_in": "r²SCAN", "starting_structure": "a guess, made by putting other elements into another crystal's structure, and relaxing or resizing it with learned potentials"}, "ground_state": {"method": "r²SCAN", "program": "dft", "energy_above_hull_meV_per_atom": 0, "magnetic_order": "none"}, "notes_on_the_results": {"notes": ["Without the coupling, neither edge is a threefold level that lies clear of the other bands, so no split-off energy is given."]}, "run_times": {"this_property": ["r²SCAN+SOC single point with band energies (18 atoms, 40 k-points, with a search for the band edges over many further k-points): 12 s on 16 vCPUs (AMD EPYC)."]}}